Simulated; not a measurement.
{"formula": "C16H20AuN4NaO4S6", "space_group": "P-1", "property": "refractive index and optical absorption", "method": {"name": "r²SCAN+rVV10 by independent particles, moved to HSE06's gap, without excitons, local fields, phonons or spin–orbit coupling", "program": "dft", "known_error": "In our tests on 54 crystals with direct gaps over 1.2 eV, it missed the refractive index measured below the gap by 3% on average, while Abbe numbers were about a quarter too high, and absorption near the edge was often only half the measured."}, "notes": ["Local fields would lower the index and the absorption most for light polarised perpendicular to its chains. If p, d or f levels of Au form a band edge, spin–orbit coupling mixes them, which can shrink the spread between polarisations.", "The onsets share the error of HSE06's gap. In our tests on 150 semiconductors to which it gave 1 to 4 eV, HSE06 missed the measured gap by 0.3 eV on average, and was up to about 1 eV too narrow in ionic ones.", "Coordinates of k are in the reciprocal axes of the conventional cell.", "The remaining notes are on the crystal's structure and ground state.", "In our tests on compounds of Rh, Ir, Pd, Pt or Au with oxygen or a halogen, the gap in r²SCAN+rVV10 was typically 30 to 50% narrower than HSE06's, which may itself be too wide."], "structure": {"cell": {"a": 7.26, "b": 9.083, "c": 9.941, "alpha": 64.23, "beta": 77.7, "gamma": 87.15}, "sites": [["Na", "1a", 0, 0, 0], ["Au", "1b", 0, 0, 0.5], ["C", "2i", 0.0169, 0.5554, 0.3088], ["C", "2i", 0.053, 0.3911, 0.3673], ["C", "2i", 0.163, 0.669, 0.2762], ["C", "2i", 0.2003, 0.3524, -0.0014], ["C", "2i", 0.2348, 0.3365, 0.3989], ["C", "2i", 0.3249, 0.7914, 0.8897], ["C", "2i", 0.3456, 0.6144, 0.3064], ["C", "2i", 0.3794, 0.4466, 0.3698], ["O", "2i", 0.1993, 0.2135, 0.9678], ["O", "2i", 0.2647, 0.9548, 0.845], ["N", "2i", 0.1554, 0.833, 0.213], ["N", "2i", 0.4709, 0.7389, 0.2652], ["H", "2i", 0.1214, 0.4028, 0.711], ["H", "2i", 0.1075, 0.3217, 0.1099], ["H", "2i", 0.1486, 0.4597, 0.9122], ["H", "2i", 0.2043, 0.7041, 0.931], ["H", "2i", 0.2613, 1.0039, 0.7369], ["H", "2i", 0.3011, 0.2299, 0.8798], ["H", "2i", 0.342, 0.3837, 0.0032], ["H", "2i", 0.3989, 0.7636, 0.982], ["H", "2i", 0.4221, 0.779, 0.7952], ["H", "2i", 0.5157, 0.4045, 0.3954], ["S", "2i", 0.1299, 0.7467, 0.5996], ["S", "2i", 0.2829, 0.1283, 0.4722], ["S", "2i", 0.3613, 0.9072, 0.1967]], "relaxed_in": "r²SCAN+rVV10", "starting_structure": "a measured one from the Crystallography Open Database"}, "values": {"refractive_index_at_long_wavelengths": 2.08, "electronic_permittivity": 4.32, "refractive_index_at_589_nm": 2.73, "refractive_index_at_589_nm_by_polarisation": {"at 15° from c": 1.67, "at 16° from a": 2.05, "at 24° from b": 3.91}, "birefringence_at_long_wavelengths": 0.931, "birefringence_at_589_nm": 2.244, "abbe_number": null, "onset_of_direct_absorption_at_1_per_μm_eV": 2.17, "onset_above_band_gap_eV": 0.0, "onset_of_direct_absorption_at_10_per_μm_eV": 2.18, "direct_absorption_at_589_nm_per_μm": 0, "efficiency_of_an_ideal_solar_cell_0.5_μm_thick_by_direct_absorption_percent": 19.2}, "ground_state": {"method": "r²SCAN+rVV10", "program": "dft", "energy_above_hull_meV_per_atom": 215, "magnetic_order": "none"}, "notes_on_the_results": {"notes": ["Every transition is moved up by 0.63 eV, which makes the least direct gap 2.17 eV, as in HSE06. That is also its band gap.", "The transition across r²SCAN+rVV10's least direct gap, at the zone-boundary point k = (0.5, −0.5, 0), is allowed: its Kane energy 2|p|²/m is 1.40 eV, as a mean over polarisations.", "Some polarisation reaches 1 per μm at 2.17 eV, and at 2.67 eV all of them do, a spread of 0.50 eV. The first polarisation lies at 21° from b and the last at 34° from a, 87° apart.", "Up to 9 eV, the mean ε₂, smoothed, has peaks of 3.8 at 2.3 eV, 3.8 at 4.7 eV, 5.3 at 5.3 eV and 2.3 at 7.1 eV.", "The mean index doesn't rise from 656 nm to 486, where it is 2.38 and 2.18, so it has no Abbe number.", "Sunlight (AM1.5G) offers 11.2 mA/cm² above the band gap of 2.17 eV, of which a film 500 nm thick on a mirror, with no reflection at its front, absorbs 11.1. With only the radiative loss of a perfect absorber with that gap, a film's efficiency would be 19.2%."]}, "run_times": {"this_property": ["HSE06 single point with band energies (52 atoms, 24 k-points, bands at 4 k-points): 58 s on 32 vCPUs (AMD EPYC).", "r²SCAN+rVV10 single point with independent-particle optics, 2 runs (52 atoms, 36 k-points): 46 s (1 k-point for the optics, 69 empty bands) and 14 min (134 empty bands) on 16 vCPUs (AMD EPYC).", "Together these used 4.4 vCPU-hours."]}}